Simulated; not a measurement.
{"formula": "BaAu11Zn", "space_group": "C2/m", "property": "Mössbauer parameters", "of": {"nucleus": "197Au"}, "method": {"name": "r²SCAN", "program": "dft", "known_error": "Those of linear gold(I) were 11 to 38% too small, and those of square-planar gold(III) up to 1.9 mm/s off, most of all where the measured one is near zero."}, "notes": ["Spin–orbit coupling is left out, which can move the gradients at and beside Au. In our tests it moved some heavy elements' by next to nothing, and Bi's in Bi₂Se₃ by over half."], "values": {"sites": {"Au1": {"isomer_shift_mm_per_s": null, "quadrupole_splitting_mm_per_s": 1.99, "Vzz_1e21_V_per_m2": 18.3, "asymmetry": 0.4, "Vzz_axis": "at 54° to its shortest bond (to Zn)"}, "Au2": {"isomer_shift_mm_per_s": null, "quadrupole_splitting_mm_per_s": 2.72, "Vzz_1e21_V_per_m2": 23.7, "asymmetry": 0.73, "Vzz_axis": "at 69° to its shortest bond (to Au)"}, "Au3": {"isomer_shift_mm_per_s": null, "quadrupole_splitting_mm_per_s": -2.0, "Vzz_1e21_V_per_m2": -18.7, "asymmetry": 0.25, "Vzz_axis": "at 38° to its shortest bond (to Zn)"}, "Au4": {"isomer_shift_mm_per_s": null, "quadrupole_splitting_mm_per_s": -1.41, "Vzz_1e21_V_per_m2": -12.3, "asymmetry": 0.74, "Vzz_axis": "at 20° to its shortest bond (to Au)"}}}, "structure": {"cell": {"a": 5.518, "b": 13.129, "c": 7.314, "beta": 107.44}, "sites": [["Ba", "2a", 0, 0, 0], ["Au", "2c", 0, 0, 0.5], ["Au", "4e", 0.25, 0.25, 0], ["Au", "8j", 0.0869, 0.3908, 0.2342], ["Au", "8j", 0.1402, 0.1792, 0.3496], ["Zn", "2d", 0, 0.5, 0.5]], "relaxed_in": "r²SCAN", "starting_structure": "a calculated one from the Alexandria database"}, "ground_state": {"method": "r²SCAN", "program": "dft", "energy_above_hull_meV_per_atom": 14, "magnetic_order": "none"}, "notes_on_the_results": {"notes": ["The parameters are for atoms at rest. Velocities are for the γ ray of 77.3 keV. The splitting has the sign of eQVzz, for the ground level's tabulated quadrupole moment Q of +547 mb (Stone, IAEA, INDC(NDS)-0833, 2021). A site's number counts its element's sites in the structure's order.", "At Au1 the isomer shift comes out as +0.57 mm/s.", "At Au2 the isomer shift comes out as +0.53 mm/s.", "At Au3 the isomer shift comes out as +1.13 mm/s.", "At Au4 the isomer shift comes out as +0.43 mm/s.", "By Löwdin's projections in the DFT code, Au1's d orbitals hold 9.74 electrons, and dxy + dx²−y² − (dxz + dyz)/2 − dz² is −0.01, with z along the axis of Vzz; Au2's d orbitals hold 9.74 electrons, and dxy + dx²−y² − (dxz + dyz)/2 − dz² is −0.01, with z along the axis of Vzz; Au3's d orbitals hold 9.76 electrons, and dxy + dx²−y² − (dxz + dyz)/2 − dz² is +0.03, with z along the axis of Vzz. These counts move charge from anions to cations, so they compare only between sites with like neighbours, and to about 0.03 electron. A positive imbalance makes Vzz more positive, but uneven p orbitals, which aren't counted, often outweigh it.", "The isomer shift is against a source in Pt, from the density at the nucleus by a straight line that is fitted to the measured shifts of 12 sites. It misses those by nearly a fifth of their range, so the shift isn't given as a value."]}, "run_times": {"this_property": ["r²SCAN single point with electric field gradients (13 atoms, 756 k-points): 40 s on 16 vCPUs (Intel Xeon).", "r²SCAN single point with electric field gradients on a coarser k-mesh as a check (13 atoms, 420 k-points): 99 s on 4 vCPUs (Intel Xeon).", "r²SCAN single point (13 atoms, 420 k-points): 32 s on 16 vCPUs (AMD EPYC).", "Together these used 26 vCPU-minutes."]}}